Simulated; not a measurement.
{"formula": "CdGa2Br2Cl6", "space_group": "P-3", "property": "orbital make-up of the electronic states", "method": {"name": "r²SCAN+rVV10, with Löwdin's projections of the states", "program": "our DFT code", "known_error": "In our tests on 61 crystals, our DFT code and VASP agreed within 0.05 eV on a centre and 1 point on a share nine times in ten, but another choice of orbitals often changes a share by 10 to 60% of itself, and typically moves a centre by 0.1 eV, or by 0.3 for an early metal's d and 0.7 for a metal's p."}, "notes": ["Our DFT code projects the states on free atoms' orbitals, made orthogonal by Löwdin's method, and our own script averages over energy, so counts and shares are approximate.", "A shell's centre is the mean energy of the middle 80% of its filled states, over all its element's atoms, and its marks are the means around their 10% and 90% points. Its count includes its share of the bonds, so a formally empty shell has one too.", "In our tests against measurement (in arXiv:1505.05245 and arXiv:2007.11150), r²SCAN put the d states of Zn and Cd 1.6 to 3.2 eV too high.", "Energies are from the valence-band top, and states are counted down to −17 eV. A shell may have gaps between its marks, so its centre is a mean and needn't be a level. Weight in a distant band can pull a mark far out, and the centre too.", "The shares of the highest filled and the lowest empty state are means over any states that are degenerate with them. Those within 0.3 eV can differ, since a flatter band nearby can outweigh that state.", "These states are calculated without spin–orbit coupling, which would split Br 4p.", "The remaining notes are on the crystal's structure and ground state.", "The gap of a halide in r²SCAN+rVV10 is typically 25 to 35% too narrow, by our tests."], "caution": "Some of these results are doubtful; see the notes after them.", "structure": {"cell": {"a": 6.327, "c": 9.194}, "sites": [["Cd", "1a", 0, 0, 0], ["Ga", "2d", "1/3", "2/3", 0.2546], ["Br", "2d", "1/3", "2/3", 0.4995], ["Cl", "6g", 0.0027, 0.343, 0.1649]], "relaxed_in": "r²SCAN+rVV10", "starting_structure": "a calculated one from the Alexandria database"}, "values": {"filled_shells": {"Cd 4d": {"electrons_per_atom": 10.0, "centre_eV": -8.1, "lower_mark_eV": -8.3, "upper_mark_eV": -7.6}, "Ga 4s": {"electrons_per_atom": 0.9, "centre_eV": -8.58, "lower_mark_eV": -15.8, "upper_mark_eV": -5.1}, "Ga 4p": {"electrons_per_atom": 1.5, "centre_eV": null, "lower_mark_eV": null, "upper_mark_eV": -2.5}, "Br 4p": {"electrons_per_atom": 5.3, "centre_eV": -1.36, "lower_mark_eV": -3.6, "upper_mark_eV": -0.1}, "Cl 3p": {"electrons_per_atom": 5.5, "centre_eV": -2.9, "lower_mark_eV": -5.3, "upper_mark_eV": -1.7}}, "shares_within_0.3_eV_of_the_valence_band_top_percent": {"Br 4p": 95, "Cl 3p": 3, "Ga 4p": 1, "the rest": 1}, "shares_within_0.3_eV_of_the_conduction_band_bottom_percent": {"Ga 4s": 23, "Cl 3p": 16, "Br 4p": 9, "Ga 4p": 1, "the rest": 51}, "shares_of_the_highest_filled_state_percent": {"Br 4p": 95, "Cl 3p": 3, "Ga 4p": 1, "the rest": 1}, "shares_of_the_lowest_empty_state_percent": {"Ga 4s": 25, "Cl 3p": 14, "Br 4p": 9, "the rest": 52}}, "ground_state": {"method": "r²SCAN+rVV10", "program": "our DFT code", "energy_above_hull_meV_per_atom": 36, "magnetic_order": "none"}, "notes_on_the_results": {"notes": ["Part of Ga 4p lies far down, among the s bands, which pull its lower mark down to −15.8 eV, and can pull its centre too, which comes out at −7.72 eV, so neither is given as a value.", "The rest of the states lies in shells that aren't named, such as most elements' outer s, or in no orbital, as between the atoms. At the conduction-band bottom it is so large that the named shells are a poor description. Most metals' empty p shells aren't projected on, so their neighbours' counts and shares take in part of that weight.", "The remaining notes are on the crystal's structure and ground state.", "The crystal's relaxation moved far from the starting structure."]}, "run_times": {"this_property": ["Our DFT code, r²SCAN+rVV10 single point with density of states (11 atoms, 75 k-points, 600-point k-mesh for the density of states): 22 s on 16 vCPUs (Intel Xeon)."]}}